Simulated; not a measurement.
{"formula": "La2MnAgAs2O2", "space_group": "P-4m2", "property": "lattice thermal conductivity", "of": {"temperature_K": 300}, "method": {"name": "the phonons' Boltzmann equation with three-phonon, four-phonon and isotope scattering but none by electrons or spins, and wave-like tunnelling between branches, on forces from r²SCAN", "program": "The DFT code, phono3py 4.13 and FourPhonon 1.3, with our own scripts for the force constants", "known_error": "In our test on six metals, against the lattice's part in published calculations that have the electrons' scattering, three came within 15% and three were about 2 to 4 times too high, and four carbides and nitrides that we checked for their high values were 4 to 9 times too high."}, "notes": ["The crystal is taken as perfectly ordered, and any mixing of its elements on one kind of site, as in a solid solution, would usually lower the conductivity, and greatly if their masses differ widely.", "The conductivity is a mean over directions, for the perfect lattice as it is at 0 K, whether or not that survives to this temperature.", "The force constants were fitted to the forces in 140 randomly displaced supercells, without the long-range forces of Born charges, which need a gap.", "The forces are those of the ferromagnetic state that was calculated, at 0 K. Heat that the spins carry is left out, and so is their scattering of phonons. That scattering would lower the lattice's part, above all where the spins are disordered.", "In r²SCAN the crystal has no gap, or one of under 0.1 eV. Heat that electrons carry, which is most of a good metal's, is left out, and so is their scattering of phonons. In our test, InAs, InSb and black phosphorus, whose calculated gaps are under 0.1 eV, came within 13% of their measured conductivities. Cu, TiC and θ-TaN came within 15% of the lattice's part in published calculations that have that scattering, but W was 4 times as high. Al was about 2 to 3.5 times as high as published even without it. TiN, HfN, TaC and NbC, which were checked for their high values, were 4 to 9 times as high as published lattice parts.", "The strongest bonds set the cubic forces' share, which says little of a loosely held atom.", "The carriers' medians are weighted by the heat that each mode carries, and that of the free path needn't be the product of the other two. These medians follow whichever modes still carry the heat, so more scattering can raise them.", "The carriers' speed along a direction is only its part that way, and the figures that name no direction are of the mean.", "Branches are counted from the lowest at each wavevector.", "The phonons' mesh has 1,183 wavevectors, and a listed mode's share of the heat is that of all its equivalent wavevectors together. The modes nearest Γ also stand for the longer waves that the mesh misses, so their shares, and those of the lowest frequencies, depend on the mesh.", "Tunnelling between branches is in the conductivity, and is left out of the shares of the heat and of the medians.", "The heat capacity and the diffusivity too are the vibrations' alone.", "The supercells' electrons are smeared by 0.2 eV, which weakens any anomaly that comes from the Fermi surface.", "Wavevectors q are in the reciprocal axes of the conventional cell.", "The remaining notes are on the crystal's structure and ground state.", "r²SCAN can give a metal moments that are too large, or that the real one lacks, and can choose the wrong order."], "values": {"conductivity_W_per_m_K": 3.2, "conductivity_by_axis_W_per_m_K": {"a": 4.1, "b": 4.1, "c": 1.4}, "isotopically_pure_conductivity_W_per_m_K": 3.2, "conductivity_in_100_nm_grains_W_per_m_K": 2.4, "conductivity_by_axis_within_one_100_nm_grain_W_per_m_K": {"a": 3.2, "b": 3.2, "c": 0.69}, "frequency_below_which_heat_is_carried_in_100_nm_grains_cm-1": {"50%": 80, "90%": 358}, "percent_of_heat_by_the_lowest_three_branches_in_100_nm_grains": 40, "lattice_thermal_diffusivity_mm2_per_s": 1.6, "isochoric_heat_capacity_MJ_per_m3_K": 1.94, "heat_carriers": {"median_free_path_nm": 9.7, "median_speed_km_per_s": 2.2, "median_lifetime_ps": 6.4, "percent_of_heat_capacity_that_carries_half_the_heat": 2.9}, "heat_carriers_along_the_best_direction": {"median_speed_km_per_s": 1.7, "median_lifetime_ps": 5.3, "percent_of_heat_capacity_that_carries_half_the_heat": 2.8}, "heat_carriers_along_the_worst_direction": {"median_speed_km_per_s": 1.9, "median_lifetime_ps": 35, "percent_of_heat_capacity_that_carries_half_the_heat": 0.06}, "frequency_below_which_heat_is_carried_cm-1": {"50%": 58, "90%": 348}, "percent_of_heat_by_frequency_cm-1": {"0 to 50": 46, "50 to 100": 24, "100 to 150": 6, "150 to 200": 2, "200 to 250": 0, "250 to 300": 1, "300 to 350": 10, "350 to 400": 6, "over 400": 4}, "percent_of_heat_by_branch": {"1": 13, "2": 17, "3": 24, "4": 6, "5": 6, "6": 3, "7 to 24": 31}, "modes_that_carry_the_most_heat": [{"branch": 3, "at": "q = (1/13, 0, 0)", "equivalent_wavevectors": 4, "frequency_cm-1": 28, "speed_km_per_s": 4.2, "lifetime_ps": 56, "percent_of_heat": 5.7}, {"branch": 3, "at": "q = (0, 0, 1/7)", "equivalent_wavevectors": 2, "frequency_cm-1": 18, "speed_km_per_s": 3.5, "lifetime_ps": 170, "percent_of_heat": 4.5}, {"branch": 3, "at": "q = (1/13, 0, 1/7)", "equivalent_wavevectors": 8, "frequency_cm-1": 34, "speed_km_per_s": 3.9, "lifetime_ps": 22, "percent_of_heat": 3.1}, {"branch": 1, "at": "q = (1/13, 0, 1/7)", "equivalent_wavevectors": 8, "frequency_cm-1": 16, "speed_km_per_s": 1.9, "lifetime_ps": 83, "percent_of_heat": 2.8}, {"branch": 2, "at": "q = (1/13, 0, 0)", "equivalent_wavevectors": 4, "frequency_cm-1": 17, "speed_km_per_s": 2.7, "lifetime_ps": 65, "percent_of_heat": 2.7}, {"branch": 2, "at": "q = (1/13, 0, 1/7)", "equivalent_wavevectors": 8, "frequency_cm-1": 21, "speed_km_per_s": 2.5, "lifetime_ps": 33, "percent_of_heat": 1.9}, {"branch": 3, "at": "q = (1/13, 1/13, 1/7)", "equivalent_wavevectors": 8, "frequency_cm-1": 43, "speed_km_per_s": 3.8, "lifetime_ps": 16, "percent_of_heat": 1.8}, {"branch": 3, "at": "q = (1/13, 1/13, 0)", "equivalent_wavevectors": 4, "frequency_cm-1": 39, "speed_km_per_s": 4.0, "lifetime_ps": 22, "percent_of_heat": 1.7}], "heat_capacity_weighted_anharmonic_linewidth_percent_of_frequency": 3.1, "cubic_forces_at_classical_thermal_displacements_percent_of_harmonic": 18, "four_phonon_percent_of_heat_carrying_phonons_scattering": 9, "tunnelling_percent_of_conductivity": 3}, "structure": {"cell": {"a": 4.142, "c": 9.135}, "sites": [["La", "2g", 0, 0.5, 0.3696], ["Mn", "1a", 0, 0, 0], ["Ag", "1b", 0.5, 0.5, 0], ["As", "2g", 0, 0.5, 0.8268], ["O", "1c", 0.5, 0.5, 0.5], ["O", "1d", 0, 0, 0.5]], "relaxed_in": "r²SCAN", "starting_structure": "a calculated one from the Open Quantum Materials Database"}, "ground_state": {"method": "r²SCAN", "program": "dft", "energy_above_hull_meV_per_atom": 36, "magnetic_order": "ferromagnetic"}, "notes_on_the_results": {"notes": ["The conductivity would be 10% higher without four-phonon scattering, and 3% lower in the relaxation-time approximation.", "Our own correction for the longest sound waves, which phono3py's mesh samples poorly, gives 11% of the conductivity.", "The grains' walls are taken to scatter every phonon. The conductivity in grains includes 0.11 W/(m K) of tunnelling, which was calculated again with the walls' scattering added to the modes' widths. The values by axis within one grain include tunnelling.", "Tunnelling isn't calculated again for the mean values without four-phonon scattering and with one isotope of each element, but is held at 0.11 W/(m K).", "By the fitted force constants, the lowest optical mode at Γ is 56 cm⁻¹, moving the atoms mostly perpendicular to c, with 44% of its kinetic energy on La, 31% on Ag and 15% on As; and the lowest mode of the waves that double the cell, at M, is 35 cm⁻¹, with 74% of its kinetic energy on Ag and 26% on As. Under 40 cm⁻¹ the fit can be off by tens of cm⁻¹, and can hide a weak instability. A mode can be low because its atoms are heavy, so these shares needn't show which atom is held most loosely.", "A separate calculation of its harmonic spectrum, by frozen waves, found no imaginary mode at its own wavevectors."]}, "run_times": {"this_property": ["Drawing of randomly displaced supercells: 1 s on 4 vCPUs (Intel Xeon).", "r²SCAN single point, 144 runs (spin-polarised): from 23 s (24 atoms, 36 k-points) to 2.4 min (40 atoms, 4×4×4 k-mesh) on 16 vCPUs (AMD EPYC), summing to 2.1 h.", "phono3py and FourPhonon, phonon Boltzmann transport with three-phonon scattering and randomly sampled four-phonon processes, after a fit of force constants to given forces (8 atoms, 1,183 three-phonon q-points): 2.7 min on 16 vCPUs (AMD EPYC).", "Together these used 34 vCPU-hours."]}}